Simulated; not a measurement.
{"formula": "Co5Al4Si", "space_group": "P4/mmm", "property": "plasma frequency and Fermi velocity", "method": {"name": "r²SCAN", "program": "The DFT code and BoltzTraP2 26.3.1", "known_error": "In our tests on 28 metals, its plasma frequencies missed the measured ones by 13% in the median and were mostly too high, most of all in the magnets Fe and FeSn, at 1.7 and 2.6 times the measured."}, "notes": ["BoltzTraP2 interpolated the bands from 200 irreducible k-points. The sums over the Fermi surface are at 300 K, without spin–orbit coupling. The plasma frequency is Drude's, unscreened. All electrons are taken to have one mean free path λ, which isn't calculated. Correlations that make electrons heavier are left out.", "These are the figures of the magnetic order that is given, and can change much with that order.", "The remaining notes are on the crystal's structure and ground state.", "r²SCAN puts the magnetic metals Cr, Fe and Co too low in energy beside many of their compounds, so one that has been made can seem unstable, most of all where that element is among its competing phases.", "r²SCAN can give a metal moments that are too large, or that the real one lacks, and can choose the wrong order."], "caution": "The crystal's structure or ground state is in some doubt; see the notes after the results.", "values": {"plasma_frequency_eV": 4.0, "rms_fermi_velocity_1e5_m_per_s": 4.65, "resistivity_times_mean_free_path_1e-16_ohm_m2": 15.9, "lowest_plasma_frequency_eV": 3.56, "highest_plasma_frequency_eV": 4.2, "resistivity_times_mean_free_path_along_best_axis_1e-16_ohm_m2": 14.2, "resistivity_times_mean_free_path_along_worst_axis_1e-16_ohm_m2": 20.9, "spin_polarisation_of_current_percent": 30}, "structure": {"cell": {"a": 2.806, "c": 14.143}, "sites": [["Co", "1a", 0, 0, 0], ["Co", "2g", 0, 0, 0.202], ["Co", "2g", 0, 0, 0.4081], ["Al", "2h", 0.5, 0.5, 0.1015], ["Al", "2h", 0.5, 0.5, 0.3022], ["Si", "1d", 0.5, 0.5, 0.5]], "relaxed_in": "r²SCAN", "starting_structure": "a calculated one from the Alexandria database"}, "ground_state": {"method": "r²SCAN", "program": "dft", "energy_above_hull_meV_per_atom": 15, "magnetic_order": "ferromagnetic", "kind_of_order_is_decided_in_this_method": false}, "notes_on_the_results": {"notes": ["The plasma frequency is 4.20 eV in the ab plane and 3.56 along c, with a root mean square of 4.00.", "The resistivity times λ is 14.2 × 10⁻¹⁶ Ω m² in the ab plane and 20.9 along c, with a harmonic mean of 15.9.", "The mean plasma frequency is 3.23 eV for the majority spin and 2.36 eV for the minority spin, which add in squares. In these sums the two spins have 0.25 and 0.06 states per eV and atom, with root-mean-square velocities of 4.17 and 6.26 × 10⁵ m/s. With one relaxation time, the current's spin polarisation is 30%, in favour of the majority spin.", "The remaining notes are on the crystal's structure and ground state.", "The magnetic order is undecided, since the lowest states are too close to rank with confidence."]}, "run_times": {"this_property": ["r²SCAN single point with band energies, 3 runs (10 atoms, 1,024 k-points, spin-polarised): from 15 s (bands at 200 k-points) to 20 s (bands at 320 k-points) on 16 vCPUs (AMD EPYC), summing to 51 s.", "BoltzTraP2, band interpolation and Boltzmann transport, 2 runs (10 atoms): 10 s (17 bands, 84 irreducible k-points) and 10 s (18 bands, 200 irreducible k-points) on 4 vCPUs (AMD EPYC).", "Together these used 15 vCPU-minutes."]}}